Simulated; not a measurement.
{"formula": "V2Ru3In", "space_group": "P4/mmm", "property": "optical response and colour of a metal", "method": {"name": "r²SCAN", "program": "dft", "known_error": "In our tests on 21 metals, its reflectance near 633 nm missed the measured one by 4 percentage points in the median, but by 19 to 28 in copper, TiN and AuAl₂, and in an earlier test by 38 in VN."}, "notes": ["The spectrum is that of independent particles, without local fields or spin–orbit coupling. The free electrons' damping isn't calculated, but taken as 0.1 eV. The transitions between bands are smeared by 0.1 eV, and their lifetimes, which would smooth peaks and dips, are left out.", "A reflectance is a flat surface's at normal incidence, and the colour is that of its mirror reflection in daylight. They and ε are means over polarisations. The film is free-standing and has that mean ε, and the sunlight is AM1.5G. The sphere is far smaller than the wavelength, and a value for a range is a mean over photon energy. The dip is the lowest clear local minimum from 390 to 750 nm, and its place is only rough.", "These are the figures of the magnetic order that is given, and can change much with that order. The plasma energy and colour can be far off if the moments are false.", "The lowest plasmon is taken as the first energy at which ε₁ rises through zero with an ε₂ under 2, or under 5 if that zero is sharp. The strongest peak of energy loss can lie far higher. Over 8 eV ε₁ often grazes zero, so the plasmon can be many eV wide, and another zero could have counted. Its energy hasn't been tested against measurement."], "caution": "The crystal's structure or ground state is in some doubt; see the notes after the results.", "values": {"unscreened_plasma_energy_of_free_electrons_eV": 3.32, "least_unscreened_plasma_energy_over_polarisations_eV": 1.5, "polarisation_of_plasmon_and_onset": "across c", "lowest_plasmon_eV": 13.09, "interband_onset_eV": null, "reflectance_percent": {"450 nm": 61, "550 nm": 61, "633 nm": 60, "650 nm": 60}, "permittivity_at_633_nm": {"ε1": 14, "ε2": 38}, "dip_in_reflectance": {"wavelength_nm": 720, "reflectance_percent": 59}, "interband_ε2": {"0.5 eV": 36, "0.75 eV": 25, "1 eV": 30, "1.25 eV": 40, "1.5 eV": 44, "2 eV": 38, "3 eV": 31, "5 eV": 10}, "colour_CIELAB": {"L*": 82, "a*": 0, "b*": 0, "C*": 1}, "sunlight_absorbed_by_an_opaque_piece_percent": 39, "daylight_through_a_10_nm_film_percent": 10, "width_of_hyperbolic_range_eV": 0.0, "absorption_of_a_small_sphere_in_water_um2_per_um3": {"400 to 700 nm": 7.1, "700 to 1350 nm": 2.6}, "mean_interband_ε2_from_800_to_2500_nm": 34}, "structure": {"cell": {"a": 3.012, "c": 9.566}, "sites": [["V", "2g", 0, 0, 0.1598], ["Ru", "1c", 0.5, 0.5, 0], ["Ru", "2h", 0.5, 0.5, 0.2994], ["In", "1b", 0, 0, 0.5]], "relaxed_in": "r²SCAN", "starting_structure": "a calculated one from the Alexandria database"}, "ground_state": {"method": "r²SCAN", "program": "dft", "energy_above_hull_meV_per_atom": 0, "magnetic_order": "ferromagnetic", "kind_of_order_is_decided_in_this_method": false}, "notes_on_the_results": {"notes": ["The free electrons' plasma energy is 3.32 eV (3.9 across c and 1.5 along c). The plasmon is given for light polarised across c, where the crystal conducts best. That polarisation's ε₁ first rises through zero at 0.73 eV, but with an ε₂ of 29 that is too damped to count as a plasmon. The lowest zero that is sharp, or has little loss, is the plasmon at 13.09 eV.", "Up to 8 eV, the mean ε₂ of the transitions between bands has a local peak of 48 at 1.4 eV. For light polarised across c, the ε₂ of the transitions between bands is already over 1 at 0.3 eV, the lowest energy that is looked at, so no onset is given. A clear window, in which it stays under 1 just above the plasmon, is looked for only where the plasmon lies under 5 eV.", "At 633 nm, depending on the polarisation, it reflects 58% across c and 62% along c, a contrast of 4 points.", "The absorption of a small sphere of it in water has no strong, clear peak between 0.5 and 5 eV, but rises to 45 μm² per μm³ by 5 eV. The sphere's plasmon needs ε₁ near −3.5 and a small ε₂.", "From 2.51 eV to 2.96 eV, ε₁ is negative for one polarisation and positive for another, and that is the widest of several such stretches. But to count as hyperbolic it has to be larger in size than ε₂ in both, and no such range is 0.05 eV wide. Within that stretch it comes nearest at 2.71 eV, where ε is 3.1 + 33i across c and −3.0 + 35i along c.", "The remaining notes are on the crystal's structure and ground state.", "The magnetic order is undecided, since the lowest states are too close to rank with confidence. DFT often gives a metal weak moments that the real one lacks, so this one's may not be real."]}, "run_times": {"this_property": ["r²SCAN single point with independent-particle optics (6 atoms, 1,024 k-points, 53 empty bands, spin-polarised): 11 min on 4 vCPUs (AMD EPYC)."]}}